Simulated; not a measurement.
{"film": "amorphous Zr₂Al₂O₇", "guest": "Sc", "method": "Plane-wave PAW DFT in our DFT code, at Γ, in fixed periodic cells with one added atom of the guest. Many starts were proposed by a learned potential, and r²SCAN found every structure here, with a cutoff of 330 eV, coarse grids and a held total spin. Energies are single points at those structures, with a free spin and the program's search for lower electronic states, in r²SCAN, r²SCAN+rVV10 and PBEsol at 570 eV, and in HSE06 and DD-PBE0 at 510 eV. (The cutoffs are smooth, and the program's warnings quote their upper ends, 10% higher.) Another method may prefer another site, spin or path than r²SCAN's. DD-PBE0 is PBE0 with 1/ε∞ of exact exchange, here 0.26. A full shell with a wide gap was tested for a magnetic state only in r²SCAN. There is no spin–orbit coupling, and no thermal or zero-point term. A cell's highest filled and lowest empty Kohn–Sham levels are given where they lie at the guest, shifted for its images, which can put them outside the gap.", "cells": "The film is modelled by 6 periodic cells, with no surface, which were chosen from 8 for a low energy and a wide gap. First the learned potential PET-MAD-S 1.6 quenched them from the melt at a median rate of about 60 K/ps, with springs to keep hot anions from pairing. r²SCAN, in an earlier build of our DFT code, then aged each by keeping whichever of over 100 local disturbances lowered it, and r²SCAN+rVV10 relaxed it to zero stress. This record uses 2 of them.", "check_against_measurements": "We found no measured energy of solution or charge level to check these against. Ten ions' bonds in silica, two silicate glasses and As₂Se₃ were a mean of 3.7% from those in X-ray absorption, and mostly too long, which missed our mark of 3%. The measured ions have compensating charges nearby, which these lack, and six are in a glass of another composition.", "known_errors": "Cells scatter by a median 0.14 eV, and in 10 trials another seed's first search moved the stablest energy by a mean of 0.15 eV (each about 6% of a typical one), and at worst by 0.65 eV. In cells four times as large, 9 energies at charge +1 moved by a mean of 0.02 eV (about 1%), 16 at +2 by 0.10 eV (2%), and 10 at higher charges by 0.25 eV (5%), and at worst by 0.53 eV. About a tenth of charged sites have a potential that is centred away from the guest, and can be further off. VASP's r²SCAN, at the same structures, differed from 21 energies of solution by a mean of 0.04 eV (1.5%). A search twice as hard found a site over 0.1 eV lower for 16 of 81 charges, and ended that much higher for 3. Real films have rarer and deeper sites, and other defects, than a few small cells do, and their density may differ.", "film_alone": {"atoms_in_a_cell": {"Al": 20, "O": 70, "Zr": 20}, "density_g_per_cm3": 4.74, "r²SCAN_permittivity_at_Γ_as_a_median_of_three_cells": {"static": 15.85, "optical": 3.91}, "gap_at_Γ_eV": {"r²SCAN": 4.27, "r²SCAN+rVV10": 4.26, "PBEsol": 3.74, "HSE06": 5.4, "DD-PBE0": 6.26}}, "definitions": "An energy of solution is that of moving one atom from its own crystal (hcp Sc, relaxed in each semilocal method on a dense mesh), or from the vacuum, to the lowest site found in a cell. Any electrons go to or from the middle of that method's gap. A real contact sets another Fermi level, and each eV higher adds the charge × 1 eV, so a negative energy needn't mean that the metal dissolves. A charge is the whole cell's, and needn't be the guest's oxidation state. Its images are corrected by Kumagai and Oba's scheme. Charges from 0 to +3 were tried. A learned potential relaxed over 100 starts in a cell, in its voids and its bonds, and at each charge r²SCAN relaxed the lowest few and some others. In cell 1 r²SCAN also started from low sites found there for Ni, W and In. In cell 2 r²SCAN also started from low sites found there for Sn, Y and La. The guest replaces no atom, so a slow reaction with the film could end lower. A charge has values only if r²SCAN leaves no loose electron, hole or spin in the film in at least half of the cells, though the film's own bonds may take up or give a pair of electrons. A level under 0 or over the gap lies in a band. Two of the film's atoms count as bonded up to 0.33 Å over their covalent radii's sum, unless both are Si, Ge, B or P and they share two or more N, O or C neighbours. A bond is listed as broken or made only if their distance also changes by over 0.5 Å, and a metal's contacts with metals, Si or Ge aren't listed.", "stablest_charge_at_mid-gap": {"r²SCAN": "+3", "r²SCAN+rVV10": "+3", "PBEsol": "+3", "HSE06": "+3", "DD-PBE0": "+3"}, "its_mean_energy_of_solution_eV": {"from_its_crystal": {"r²SCAN": -4.87, "r²SCAN+rVV10": -5.04, "PBEsol": -4.65}, "from_the_free_atom": {"r²SCAN": -8.88, "r²SCAN+rVV10": -9.24, "PBEsol": -9.18, "HSE06": -9.21, "DD-PBE0": -9.3}}, "references'_moments_μB": {"the_free_atom": 1.0, "an_atom_of_its_crystal": {"r²SCAN": 0.7, "r²SCAN+rVV10": 0.7, "PBEsol": 0.0}}, "methods_agree_on": {"the_sign_from_its_crystal": true, "the_sign_from_the_free_atom": true}, "by_charge": {"+3": {"mean_from_its_crystal_eV": {"r²SCAN": -4.87, "r²SCAN+rVV10": -5.04, "PBEsol": -4.65}, "mean_from_the_free_atom_eV": {"r²SCAN": -8.88, "r²SCAN+rVV10": -9.24, "PBEsol": -9.18, "HSE06": -9.21, "DD-PBE0": -9.3}, "r²SCAN_lowest_sites": {"cell 1": {"from_its_crystal_eV": -4.57, "charge_correction_in_that_eV": 0.89, "film's_bonds_changed": {"broken": {"Al–O": 10, "Zr–O": 11}, "made": {"Al–O": 12, "Zr–O": 6}}, "neighbours_Å": "O 2.01, O 2.07, O 2.09, O 2.12, O 2.13, O 2.21", "guest's_Bader_charge_e": 2.14, "cell's_moment_μB": 0, "atoms_within_3.6_Å_of_the_guest_xyz": "O 1.06 -1.18 1.23; O -0.76 1.28 -1.43; O -2.06 -0.16 0.28; O -0.07 -1.25 -1.71; O 1.98 0.60 -0.51; O 0.57 1.63 1.38; Al 2.67 -0.66 0.63; Al -2.51 0.70 -1.38; Al 0.41 1.27 3.16; Al 0.37 -3.00 -1.72; O 1.72 0.67 -2.96; Zr -0.30 -0.34 -3.46; O -0.92 0.19 3.40; Zr 2.46 2.47 0.55; Zr 0.46 2.55 -2.44"}, "cell 2": {"from_its_crystal_eV": -5.17, "charge_correction_in_that_eV": 0.79, "film's_bonds_changed": {"broken": {"Al–O": 2, "Zr–O": 8}, "made": {"Al–O": 4, "Zr–O": 8}}, "neighbours_Å": "O 1.98, O 2.01, O 2.16, O 2.16, O 2.17, O 2.17", "guest's_Bader_charge_e": 2.12, "cell's_moment_μB": 0, "atoms_within_3.6_Å_of_the_guest_xyz": "O 1.04 1.01 -1.35; O -1.33 1.42 0.50; O -0.61 -1.62 1.28; O -1.49 -0.05 -1.57; O 1.75 -1.26 -0.25; O 1.17 0.29 1.81; Al -2.51 1.16 -0.80; Zr 0.74 -2.93 0.55; Zr 2.83 0.10 -1.81; Zr 0.31 -1.15 3.23; Al -1.25 -0.63 -3.18; Al 1.29 2.63 -1.91; Zr 3.18 -0.74 1.26; Zr -1.71 2.00 2.36; O 3.29 1.23 0.52"}}}}, "charges_with_no_value": {"0": "In r²SCAN an electron lies in the film, away from the guest, in most or all of the cells.", "+1": "In r²SCAN an electron lies in the film, away from the guest, in most or all of the cells.", "+2": "In r²SCAN an electron lies in the film, away from the guest, in most or all of the cells."}, "run_times": ["the guest's starting places, by geometry alone, 2 runs: 6 to 7 s each on 4 vCPUs (AMD EPYC 9755).", "relaxations with a learned potential, and not DFT, 16 runs (111 atoms): 7 to 23 s each on one shared H100.", "relaxations at each charge, in r²SCAN at the searches' cutoff, in our DFT code, 2 runs (111 atoms): 60 to 72 s each on one H100.", "relaxations at each charge, in r²SCAN at the searches' cutoff, in our DFT code, 3 runs (111 atoms): 1 to 321 s each on 4 vCPUs (AMD EPYC 9755).", "relaxations of the film with the guest taken out, in r²SCAN at the searches' cutoff, in our DFT code, 3 runs (110 atoms): 146 to 228 s each on 4 vCPUs (AMD EPYC 9755).", "single points in r²SCAN, with the search for lower states, in our DFT code, 3 runs (110 atoms): 87 to 142 s each on 8 vCPUs (AMD EPYC 9755).", "single points in r²SCAN, then r²SCAN+rVV10, then PBEsol, with the search for lower states, in our DFT code, 4 runs (110 to 111 atoms): 90 to 129 s each on 8 vCPUs (AMD EPYC, AMD EPYC 9755).", "single points in HSE06, then DD-PBE0, with the search for lower states, in our DFT code, 2 runs (110 atoms): 14 to 20 s each on one H200.", "single points in HSE06, then DD-PBE0, with the search for lower states, in our DFT code, 2 runs (111 atoms): 15 to 16 s each on one H100.", "the free atom in r²SCAN, in our DFT code (1 atoms): 70 s on 8 vCPUs (AMD EPYC).", "the free atom in r²SCAN+rVV10, in our DFT code (1 atoms): 98 s on 8 vCPUs (AMD EPYC).", "the free atom in PBEsol, in our DFT code (1 atoms): 54 s on 8 vCPUs (AMD EPYC).", "the free atom in HSE06, in our DFT code (1 atoms): 101 s on 8 vCPUs (AMD EPYC).", "the free atom in DD-PBE0, in our DFT code (1 atoms): 178 s on 8 vCPUs (AMD EPYC 9755).", "the guest's own crystal, relaxed in r²SCAN, in our DFT code (2 atoms): 36 s on 8 vCPUs (AMD EPYC).", "the guest's own crystal, relaxed in r²SCAN+rVV10, in our DFT code (2 atoms): 35 s on 8 vCPUs (AMD EPYC).", "the guest's own crystal, relaxed in PBEsol, in our DFT code (2 atoms): 18 s on 8 vCPUs (AMD EPYC)."]}